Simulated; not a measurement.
{"formula": "K2Mg(CO3)2", "space_group": "R-3m", "property": "relaxed structure and ground state", "method": {"name": "r²SCAN+rVV10", "program": "dft", "in_general": "The crystal is relaxed with density functional theory in a plane-wave PAW code, using r²SCAN+rVV10, with spin. That is r²SCAN, a meta-GGA functional, with the nonlocal rVV10 term for dispersion forces. DFT starts from a learned potential's guess (PET-MAD or PET-OMat) where that lies near the starting structure, and from the starting structure too where the guess goes far. A few collinear magnetic orders are tried wherever a moment survives, and the relaxation keeps the starting symmetry unless such an order lowers it. All this is at 0 K, for perfectly ordered crystals, without zero-point energy, spin–orbit coupling or a Hubbard U."}, "structure": {"cell": {"a": 5.142, "c": 16.901}, "sites": [["K", "6c", 0, 0, 0.2103], ["Mg", "3a", 0, 0, 0], ["C", "6c", 0, 0, 0.4047], ["O", "18h", 0.1446, 0.8554, 0.594]], "relaxed_in": "r²SCAN+rVV10", "starting_structure": "a calculated one from the Materials Project", "before_relaxation": {"space_group": "R-3m", "cell": {"a": 5.16, "c": 17.102}, "sites": [["K", "6c", 0, 0, 0.2105], ["Mg", "3a", 0, 0, 0], ["C", "6c", 0, 0, 0.4041], ["O", "18h", 0.1446, 0.8554, 0.5947]]}}, "values": {"volume_Å3_per_atom": 11.73, "density_g_per_cm3": 2.86, "formation_energy_eV_per_atom": -2.11, "cohesive_energy_eV_per_atom": 5.4, "band_gap_eV": 4.87, "least_direct_gap_eV": 4.87, "magnetic_order": "none"}, "notes_on_the_results": {"notes": ["Relaxed K₂Mg(CO₃)₂: space group R-3m, 11 atoms in the primitive cell, 11.73 Å³ per atom, 2.86 g/cm³", "Neighbours: K has 9 O (6 at 2.72 and 3 at 2.87 Å) and 4 C (3 at 3.09 and 1 at 3.28 Å) [3 more O at 3.55 Å]. Mg has 6 O at 2.08 Å [MgO₆ octahedron]. C has 3 O at 1.29 Å and 4 K (3 at 3.09 and 1 at 3.28 Å). O has 1 C at 1.29 Å, 1 Mg at 2.08 Å and 3 K (2 at 2.72 and 1 at 2.87 Å). The shortest K–K distance is 3.32 Å and K–Mg 3.56 Å.", "Formation energy: −2.110 eV per atom, from bcc K (space group Im-3m), hcp Mg (space group P6_3/mmc), graphite (space group P6_3/mmc) and O₂ molecules.", "Magnetism: no moments survive from a start with parallel spins.", "Band gap (r²SCAN+rVV10): 4.87 eV, direct, at Γ."]}, "run_times": {"this_calculation": ["r²SCAN+rVV10 single point, 2 runs (11 atoms): 6 s (320 k-points) and 8 s (108 k-points, spin-polarised) on 4 vCPUs (AMD EPYC).", "r²SCAN+rVV10 relaxation (11 atoms, 108 k-points, 7 steps): 14 s on 4 vCPUs (AMD EPYC).", "r²SCAN+rVV10 single point with band energies, 2 runs (11 atoms, 108 k-points): 6 s (bands at 3 k-points) and 10 s (bands at 65 k-points) on 4 vCPUs (AMD EPYC).", "Together these used 2.9 vCPU-minutes."]}}